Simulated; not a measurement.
{"formula": "CaV2O(PO4)2", "space_group": "Pnma", "property": "orbital make-up of the electronic states", "method": {"name": "r²SCAN+U (U = 1 eV on V), with Löwdin's projections of the states", "program": "our DFT code", "known_error": "In our tests on eleven compounds of Cr to Ni, VASP's U, which acts on other orbitals than our DFT code's, gave the d states 1 to 9 points more of the valence edge, in one made the lowest empty state another band's, and moved the d states' centre up by up to 0.4 eV and the anion's p down by up to 0.6 in the five where those were compared, while another choice of orbitals often changes a share by 10 to 60% of itself."}, "notes": ["Our DFT code projects the states on free atoms' orbitals, made orthogonal by Löwdin's method, and our own script averages over energy, so counts and shares are approximate.", "A shell's centre is the mean energy of the middle 80% of its filled states, over all its element's atoms, and its marks are the means around their 10% and 90% points. Its count includes its share of the bonds, so a formally empty shell has one too.", "What a shell has below the lowest energy that is counted, as in the 2s bands of N, O and F, is left out, so its count can be short.", "Energies are from the valence-band top, and states are counted down to −12 eV. A shell may have gaps between its marks, so its centre is a mean and needn't be a level. Weight in a distant band can pull a mark far out, and the centre too.", "The U lowers the filled states of the shell that it acts on and raises the empty ones, so these figures depend on its size.", "The shares of the highest filled and the lowest empty state are means over any states that are degenerate with them. Those within 0.3 eV can differ, since a flatter band nearby can outweigh that state.", "The rest of the states lies in shells that aren't named, such as most elements' outer s, or in no orbital, as between the atoms. Most metals' empty p shells aren't projected on, so their neighbours' counts and shares take in part of that weight.", "The empty d shell of Ca is projected on for the shares, and not for the counts.", "The d shell of Ca is wide enough to take in part of the neighbours' states, so its weight in the filled states can be too high.", "The remaining notes are on the crystal's structure and ground state.", "In our tests on oxides, the gap in r²SCAN with a U missed measured ones by 0.5 eV on average, and was about as often too wide as too narrow.", "r²SCAN+U can choose the wrong magnetic order, or give one to a crystal that really has none."], "caution": "The crystal's structure or ground state is in some doubt; see the notes after the results.", "values": {"filled_shells": {"V 3d": {"electrons_per_atom": 3.1, "centre_eV": -2.59, "lower_mark_eV": -6.8, "upper_mark_eV": -0.3}, "P 3p": {"electrons_per_atom": 1.0, "centre_eV": -7.36, "lower_mark_eV": -8.2, "upper_mark_eV": -4.7}, "O 2p": {"electrons_per_atom": 5.1, "centre_eV": -4.99, "lower_mark_eV": -8.2, "upper_mark_eV": -2.9}}, "shares_within_0.3_eV_of_the_valence_band_top_percent": {"V 3d": 74, "O 2p": 23, "the rest": 2}, "shares_within_0.3_eV_of_the_conduction_band_bottom_percent": {"V 3d": 90, "O 2p": 8, "P 3p": 1, "the rest": 1}, "shares_of_the_highest_filled_state_percent": {"V 3d": 71, "O 2p": 27, "the rest": 1}, "shares_of_the_lowest_empty_state_percent": {"V 3d": 91, "O 2p": 8, "the rest": 1}, "other_spins_edge_below_the_valence_band_top_eV": 2.35, "other_spins_edge_above_the_conduction_band_bottom_eV": 1.24, "top_and_bottom_have_opposite_spins": false}, "structure": {"cell": {"a": 14.141, "b": 6.485, "c": 7.335}, "sites": [["Ca", "4c", 0.2192, 0.25, 0.1137], ["V", "4a", 0, 0, 0], ["V", "4c", 0.1189, 0.25, 0.6494], ["P", "4c", 0.3095, 0.25, 0.6143], ["P", "4c", 0.4314, 0.25, 0.1391], ["O", "4c", 0.0074, 0.25, 0.505], ["O", "4c", 0.0567, 0.25, 0.8775], ["O", "4c", 0.2357, 0.25, 0.4596], ["O", "4c", 0.2486, 0.25, 0.7883], ["O", "4c", 0.4816, 0.25, 0.3271], ["O", "8d", 0.1281, 0.5549, 0.1092], ["O", "8d", 0.1347, 0.5636, 0.6294]], "relaxed_in": "r²SCAN+U (U = 1 eV on V)", "starting_structure": "a measured one from the Crystallography Open Database"}, "ground_state": {"method": "r²SCAN+U", "program": "our DFT code", "energy_above_hull_meV_per_atom": 0, "magnetic_order": "ferromagnetic", "kind_of_order_is_decided_in_this_method": false}, "notes_on_the_results": {"notes": ["The remaining notes are on the crystal's structure and ground state.", "The magnetic order is undecided, since the lowest states are too close to rank with confidence.", "The electrons with a U may settle in several states, and this is the lowest that a search found in this cell."]}, "run_times": {"this_property": ["Our DFT code, r²SCAN+U single point with density of states, 2 runs (56 atoms, 60 k-points, 288-point k-mesh for the density of states, spin-polarised): 4.1 to 5.4 min each on 16 vCPUs (AMD EPYC).", "Of these, the runs added for the analysis of the shells (methods run: r²SCAN+U) used 66 vCPU-minutes.", "Of these, the runs added for the analysis of the band edges (methods run: r²SCAN+U) used 86 vCPU-minutes.", "A calculation may also rest on runs that weren't added for it."]}}